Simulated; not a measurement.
{"formula": "Co3CuAl4", "space_group": "P4/mmm", "property": "magnetic ground state among collinear orders", "method": {"name": "r²SCAN", "program": "dft", "known_error": "On metals of V to Ni other than oxides and halides in our tests, it told rightly whether a magnet has a net moment or is an antiferromagnet in 82 of 96, made strong magnets' net moments 14% too large on average, and gave moments to 13 of 22 that have no magnetic order. Its competing phases and elements may have used any of our builds. Put on one zero, their energies agreed within 0.13 meV per atom in nine of ten, but about one magnetic run in fifty ended in another state."}, "notes": ["The moments are spins alone, and a site's is that within a sphere whose radius is about 0.4 of its atom's shortest bond.", "A label such as Co1 counts that element's sites, in the structure's order.", "r²SCAN puts the magnetic metals Cr, Fe and Co too low in energy beside many of their compounds, so one that has been made can seem unstable, most of all where that element is among its competing phases.", "Plain r²SCAN's moments in the antiferromagnetic metals that we tested were about right where the measured ones are large, but 1 to 2 μB too high where those are about 2 μB or less. Plain r²SCAN also gives moments, small or large, to many metals that have no magnetic order."], "caution": "Some of these results are doubtful; see the notes after them.", "values": {"magnetic_order": "antiferromagnetic", "kind_of_order_is_decided_in_this_method": true, "net_moment_μB_per_formula_unit": 0.0, "site_moments_μB": {"Co1": [0.6, -0.6], "Co2": [0.68, -0.68]}, "list_of_orders": [{"order": "spins opposed in all of the Co1–Co2 pairs at 2.82 Å, none of the Co1–Co1 pairs at 2.85 Å, none of the Co2–Co2 pairs at 5.64 Å and all at 5.90 Å (0.2 to 0.7 μB on Co)", "energy_meV_per_magnetic_atom": -2.4}, {"order": "spins opposed in all of the Co1–Co2 pairs at 2.82 Å, none of the Co1–Co1 pairs at 2.85 Å, none of the Co2–Co2 pairs at 5.64 Å and none at 5.90 Å", "energy_meV_per_magnetic_atom": 0}, {"order": "spins opposed in all of the Co2–Co2 pairs at 5.64 Å and all at 5.90 Å (0.6 μB on only 2/3 of the Co)", "energy_meV_per_magnetic_atom": 3.6}, {"order": "the ground state's order (spins opposed in none of the Co1–Co2 pairs at 2.82 Å, half of the Co1–Co1 pairs at 2.85 Å, none of the Co2–Co2 pairs at 5.64 Å and all at 5.90 Å)", "energy_meV_per_magnetic_atom": 3.7}]}, "structure": {"cell": {"a": 2.841, "c": 11.66}, "sites": [["Co", "1a", 0, 0, 0], ["Co", "2g", 0, 0, 0.2448], ["Cu", "1b", 0, 0, 0.5], ["Al", "2h", 0.5, 0.5, 0.1215], ["Al", "2h", 0.5, 0.5, 0.3637]], "relaxed_in": "r²SCAN", "starting_structure": "a calculated one from the Alexandria database"}, "ground_state": {"method": "r²SCAN", "program": "dft", "energy_above_hull_meV_per_atom": 5}, "notes_on_the_results": {"notes": ["By their coarse meshes of k-points, the list's energies can be several meV off.", "Spins are opposed in half of the Co1–Co1 pairs at 2.84 Å and in half of the Co2–Co2 pairs at 2.84 Å.", "This is the lowest state found from 13 collinear starts. The list's distances and energies, per Co, are from rougher runs with fewer k-points, on the structure relaxed from parallel spins. With the two compared states relaxed and with the full k-points, this state lies 4.5 meV per Co below the state that parallel spins led to. The order that is lowest in the list ends 1.0 meV per Co above this one. Some spins of a parallel start turned over by themselves, so there is no relaxed parallel state to compare with. The list leaves out further states, from +7.5 up.", "In its magnetic order, a distortion strains the crystal by up to 1.0%, which is averaged out in the structure that is given."]}}